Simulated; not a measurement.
{"formula": "Zn2SnSiAs4", "space_group": "I-4", "property": "point defect", "of": {"defect": "C on As's site"}, "method": {"name": "HSE06 supercell at one k-point, with the atoms held where r²SCAN left them after a search in PBEsol, and corrected for its size", "program": "VASP 6.6.1, with our DFT code for the band gap and the permittivities, and pydefect 0.10.1 for the correction", "known_error": "Only two deep acceptors' levels were checked, which were 0.06 and 0.13 eV deeper than measured."}, "notes": ["Charges from +1 to −1 were calculated, in a supercell of 48 atoms whose images lie 10.7 Å apart. There, at one mean-value k-point, away from Γ, VASP relaxed eight defect structures with PBEsol, and then, with r²SCAN, the best at each charge that the defect held. A relaxation stops, often at its first step in the second functional, once it is predicted to gain under 4 meV more in the first or 8 meV in the second, and that gain is counted. One that runs out of steps may have up to 50 meV left. The size correction (after Kumagai and Oba) uses a static permittivity of 14.0 to 14.2 by axis.", "Only the nearest neighbours are listed, so longer bonds may be left out.", "A shallow level's depth isn't the hybrid's own, since the model takes its mass and permittivity from the study in r²SCAN."], "caution": "Some of these results are doubtful; see the notes after them.", "values": {"host_band_gap_eV": 1.36, "stable_charges": [0, -1], "transition_levels": [{"charges": "0/-1", "above_valence_band_eV": 0.02, "below_conduction_band_eV": 1.34, "kind": "shallow acceptor"}]}, "structure": {"cell": {"a": 5.733, "c": 11.356}, "sites": [["Zn", "2a", 0, 0, 0], ["Zn", "2c", 0, 0.5, 0.25], ["Sn", "2b", 0, 0, 0.5], ["Si", "2d", 0, 0.5, 0.75], ["As", "8g", 0.2297, 0.2454, 0.8672]], "relaxed_in": "r²SCAN", "starting_structure": "a calculated one from the Open Quantum Materials Database"}, "ground_state": {"method": "r²SCAN", "program": "our DFT code", "energy_above_hull_meV_per_atom": 7, "magnetic_order": "none"}, "notes_on_the_results": {"notes": ["VASP then ran HSE06 on two of the defect's structures and on the perfect cell, with the atoms held. Those are the states that were stable in r²SCAN or might become so, and the hybrid hasn't tested any other charge. The valence-band top is the perfect cell's highest level, moved by r²SCAN's step from its k-point to the true top, and the gap of 1.4 eV is HSE06's by our DFT code. These values leave out spin–orbit coupling, which narrows the ground state's gap by 0.10 eV.", "As the Fermi level rises through the gap, the defect's charge goes from 0 to −1. (0/−1) is shallow: no deeper state of its hole was found, and a hydrogen-like model with a calculated band mass of 0.36 free-electron masses binds it by roughly 0.024 eV. No positive state was found to be stable in the gap.", "Counting from the valence-band top, the study from r²SCAN's energies, in the same gap, has (0/−1) shallow, about 0.024 eV from the valence-band top by a hydrogen-like model.", "At a charge of −1, it has 1 Si at 1.86 Å, 2 Zn at 2.07 Å and 1 Sn at 2.21 Å, where As had 1 Si at 2.37 Å, 2 Zn at 2.45 to 2.48 Å and 1 Sn at 2.61 Å.", "In HSE06 some of the charge is in a band at a charge of 0, so that state is left out.", "These further numbers aren't settled. A state at a charge of 0 isn't counted, since some of the charge is in a band. If it is counted, then by HSE06's own states, at 0 and −1, (0/−1) lies 0.11 eV above the valence-band top. The energy of so spread a hole depends on the cell. At its one k-point, the perfect crystal's highest filled level lies 0.16 eV below the valence-band top, and the hole gains up to 0.12 eV by exchange with itself.", "The remaining notes are on the crystal's structure and ground state.", "At its size, the gap in r²SCAN is typically 20 to 40% too narrow, by our tests, and can be under half the real one."]}, "run_times": {"this_property": ["Our DFT code, r²SCAN single point (8 atoms, 4×4×4 k-mesh): 9 s on 4 vCPUs (AMD EPYC).", "Our DFT code, HSE06 single point with band energies (8 atoms, 75 k-points, bands at 3 k-points): 60 s on 16 vCPUs (AMD EPYC).", "Our DFT code, r²SCAN single point with band energies (8 atoms, 5×5×5 k-mesh, bands at 4 k-points): 12 s on 4 vCPUs (AMD EPYC).", "Our DFT code, r²SCAN DFPT Γ-point phonons, permittivity and Born charges with their ground state (8 atoms, 128 k-points, further k-points of its own for the field's response): 63 s on 16 vCPUs (AMD EPYC).", "pydefect, finite-size charge corrections, 8 runs: 2 s each on 4 vCPUs (AMD EPYC), summing to 16 s.", "Its runs, timed or not, include those on the perfect crystal, and the semilocal search for the defect's structures."]}}